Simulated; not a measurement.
{"formula": "MnCoNiSn", "space_group": "F-43m", "property": "Bader charges", "method": {"name": "r²SCAN, with Bader's analysis of the density", "program": "our DFT code", "known_error": "In our tests on over 100 crystals, our DFT code's and VASP's mean charges of an element differed by 0.01 e in the median, and by about 0.3 e at most, in perchlorates, where our DFT code's match a calculation with all the electrons."}, "notes": ["A Bader charge is not an oxidation state: in a salt it's usually smaller, and in an alloy it also counts how the atoms share the space.", "Our own script averages the atoms' charges, and gives any maximum of the density on a bond between two like atoms of a non-metal or metalloid to those atoms.", "Electrons between the atoms, as in an electride, count as an atom's unless the density has a maximum there.", "The values leave out spin–orbit coupling.", "The remaining notes are on the crystal's structure and ground state.", "r²SCAN can give a metal moments that are too large, or that the real one lacks, and can choose the wrong order."], "structure": {"cell": {"a": 6.037}, "sites": [["Mn", "4a", 0, 0, 0], ["Co", "4c", 0.25, 0.25, 0.25], ["Ni", "4d", 0.75, 0.75, 0.75], ["Sn", "4b", 0.5, 0.5, 0.5]], "relaxed_in": "r²SCAN", "starting_structure": "a calculated one from the Materials Project"}, "values": {"mean_charges_e": {"Mn": 0.61, "Co": -0.28, "Ni": -0.5, "Sn": 0.16}, "mean_basin_volumes_Å3": {"Mn": 11.4, "Co": 13.1, "Ni": 13.5, "Sn": 17.1}}, "ground_state": {"method": "r²SCAN", "program": "our DFT code", "energy_above_hull_meV_per_atom": 0, "magnetic_order": "ferromagnetic"}, "run_times": {"this_property": ["Our DFT code, r²SCAN single point with Bader charges (4 atoms, 16×16×16 k-mesh, spin-polarised): 75 s on 4 vCPUs (AMD EPYC)."]}}